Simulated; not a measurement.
{"formula": "GeAsSe", "space_group": "Pnna", "property": "a dopant's or impurity's charge states, levels and formation energy", "of": {"defect": "interstitial Ag"}, "series": ["Guests between the atoms in GeAsSe (Pnna)", "Ag between the atoms in different crystals"], "results": {"r²SCAN+rVV10": {"method": {"name": "r²SCAN+rVV10 supercell at one k-point, searched from several starting structures in PBEsol, corrected for its size, and set against HSE06's band edges", "program": "VASP 6.6.1 for the supercells and the alignment of the band edges, and our DFT code for the host's permittivities, gap in HSE06 and competing phases, with our own scripts for the search, the relaxations and the size correction", "known_error": "As it's run here, against 10 measured levels of interstitials (all in Si or Ge), this method was 0.08 eV off on average, or 7% of the gap (18% at worst), where guessing mid-gap is 27% off. Any that it didn't find in the gap (2) count as at its edge. That passed our mark. As it's run here, against 33 measured levels of 4d and 5d metals on a site (21 in Si or Ge), this method was 0.18 eV off on average, or 14% of the gap (35% at worst), and mostly too high, where guessing mid-gap is 26% off. Any that it didn't find in the gap (5) count as at its edge. That passed our mark. The tests of the method as it's run here weren't blind: the calculation, and our rules for which values count, were refined after results on those cases had been seen, though nothing was fitted to them. Formation energies were checked only for 8 interstitial 3d metals in Si, and were 0.43 eV (16%) from measured ones on average, and mostly too low.", "formation_energies": "They are VASP's, and aren't shifted to our DFT code's, since no repeat in that code gave one. Only one of the host's elements is set by our DFT code's formation energy of the host. VASP's PAW files here are lighter, and on 247 binary compounds such files' formation energies differed from our DFT code's by 2% on average, but by up to 0.6 eV an ion in oxides."}, "values": {"stable_charges": null, "transition_levels": null, "formation_energy_with_fermi_level_at_valence_band_top_eV": null, "formation_energy_with_fermi_level_in_mid_gap_eV": null}}, "HSE06": {"method": {"name": "HSE06 supercell at one k-point, with the atoms relaxed from where r²SCAN+rVV10 left them after a search in PBEsol, and corrected for its size", "program": "Our DFT code, after the semilocal runs in VASP 6.6.1, with our own scripts for the search, the relaxations and the size correction", "known_error": "As it's run here, against 9 measured levels of interstitials (all in Si or Ge), this method was 0.13 eV off on average, or 12% of the gap (28% at worst), where guessing mid-gap is 26% off. Any that it didn't find in the gap (2) count as at its edge. That missed our pass mark, since it lacked over a fifth of the levels. It gave no value for 1 more. As it's run here, against 33 measured levels of 4d and 5d metals on a site (21 in Si or Ge), this method was 0.12 eV off on average, or 10% of the gap (32% at worst), and mostly too high, where guessing mid-gap is 26% off. Any that it didn't find in the gap (6) count as at its edge. That passed our mark. The tests of the method as it's run here weren't blind: the calculation, and our rules for which values count, were refined after results on those cases had been seen, though nothing was fitted to them."}, "values": {"stable_charges": null, "transition_levels": null}}, "DD-RSH-CAM": {"method": {"name": "DD-RSH-CAM supercell at one k-point, with the atoms relaxed from where r²SCAN+rVV10 left them after a search in PBEsol, and corrected for its size", "program": "Our DFT code, after the semilocal runs in VASP 6.6.1, with our own scripts for the search, the relaxations and the size correction", "known_error": "As it's run here, against 9 measured levels of interstitials (all in Si or Ge), this method was 0.23 eV off on average, or 20% of the gap (54% at worst), and mostly too high, where guessing mid-gap is 26% off. Any that it didn't find in the gap (2) count as at its edge. That missed our pass mark, since it lacked over a fifth of the levels. It gave no value for 1 more. As it's run here, against 31 measured levels of 4d and 5d metals on a site (21 in Si or Ge), this method was 0.17 eV off on average, or 13% of the gap (32% at worst), and mostly too high, where guessing mid-gap is 25% off. Any that it didn't find in the gap (6) count as at its edge. That passed our mark. It gave no value for 2 more. The tests of the method as it's run here weren't blind: the calculation, and our rules for which values count, were refined after results on those cases had been seen, though nothing was fitted to them."}, "values": {"stable_charges": null, "transition_levels": null}}}, "explaining_quantities": {"about": "These are for the first supercell, and the charges that came out stable, except those whose energy is only an estimate. Each functional relaxes from the last one's structure, and stops once it's predicted to gain under 8 meV more (16 in r²SCAN, after its first step), so distances may be a few hundredths of an Å off its own minimum, or still the last one's. One k-point can split bonds that should be equal, by as much as 6% for a soft centre in a narrow gap, and so a splitting of that size doesn't show a real distortion. A guest's move off its site may be false too. Orbitals are Kohn–Sham ones at the supercell's one k-point, which misses the band edges, and count from that functional's own valence-band top with no correction for the cell's charge, so they aren't transition levels. The nearest atoms needn't all be bonded.", "host_band_edges_on_r²SCAN+rVV10's_structure_with_the_mean_potentials_aligned": {"r²SCAN+rVV10": {"valence_band_top_eV": 0.0}, "HSE06": {"valence_band_top_eV": -0.23, "conduction_band_bottom_eV": 2.04}}, "r²SCAN+rVV10": {"moments_and_shares": "within VASP's atomic spheres", "by_charge": {"+1": {"is_settled": false, "nearest_atoms_Å": {"Se": [2.56, 2.59, 2.69, 2.88]}, "largest_move_of_a_host_atom_Å": 0.33, "the_cell's_moment_μB": 0, "highest_filled_orbital": {"eV": -0.09, "percent_on_the_guest": 3}, "lowest_empty_orbital": {"eV": 1.9, "percent_on_the_guest": 1}}, "-1": {"is_settled": false, "nearest_atoms_Å": {"Se": [2.54, 2.59, 2.63, 2.98]}, "largest_move_of_a_host_atom_Å": 0.41, "the_cell's_moment_μB": 0, "highest_filled_orbital": {"eV": 1.13, "percent_on_the_guest": 1}, "lowest_empty_orbital": {"eV": 1.83, "percent_on_the_guest": 1}}}}, "HSE06": {"moments_and_shares": "Hirshfeld's and Voronoi's, in our DFT code", "by_charge": {"+1": {"is_settled": false, "nearest_atoms_Å": {"Se": [2.55, 2.58, 2.69, 2.88]}, "largest_move_of_a_host_atom_Å": 0.34, "the_cell's_moment_μB": 0, "highest_filled_orbital": {"eV": -0.13, "percent_on_the_guest": 2}, "lowest_empty_orbital": {"eV": 2.41, "percent_on_the_guest": 1}}, "-1": {"is_settled": false, "nearest_atoms_Å": {"Se": [2.55, 2.6, 2.64, 3.0]}, "largest_move_of_a_host_atom_Å": 0.41, "the_cell's_moment_μB": 0, "highest_filled_orbital": {"eV": 1.26, "percent_on_the_guest": 1}, "lowest_empty_orbital": {"eV": 2.31, "percent_on_the_guest": 0}}, "-2": {"is_settled": false, "nearest_atoms_Å": {"Se": [2.54, 2.6, 2.66, 2.99]}, "largest_move_of_a_host_atom_Å": 0.47, "the_cell's_moment_μB": 1, "moment_on_the_guest_μB": 0.0, "highest_filled_orbital": {"eV": 1.59, "percent_on_the_guest": 0}, "lowest_empty_orbital": {"eV": 2.05, "percent_on_the_guest": 0}}}}, "DD-RSH-CAM": {"moments_and_shares": "Hirshfeld's and Voronoi's, in our DFT code", "by_charge": {"+1": {"is_settled": false, "nearest_atoms_Å": {"Se": [2.57, 2.6, 2.7, 2.89]}, "largest_move_of_a_host_atom_Å": 0.35, "the_cell's_moment_μB": 0, "highest_filled_orbital": {"eV": -0.15, "percent_on_the_guest": 1}, "lowest_empty_orbital": {"eV": 2.56, "percent_on_the_guest": 1}}, "-1": {"is_settled": false, "nearest_atoms_Å": {"Se": [2.57, 2.62, 2.66, 3.0]}, "largest_move_of_a_host_atom_Å": 0.42, "the_cell's_moment_μB": 0, "highest_filled_orbital": {"eV": 1.27, "percent_on_the_guest": 1}, "lowest_empty_orbital": {"eV": 2.48, "percent_on_the_guest": 0}}, "-2": {"is_settled": false, "nearest_atoms_Å": {"Se": [2.56, 2.62, 2.68, 2.99]}, "largest_move_of_a_host_atom_Å": 0.47, "the_cell's_moment_μB": 1, "moment_on_the_guest_μB": 0.0, "highest_filled_orbital": {"eV": 1.59, "percent_on_the_guest": 0}, "lowest_empty_orbital": {"eV": 2.23, "percent_on_the_guest": 0}}}}}, "structure": {"host": {"relaxed_in": "r²SCAN+rVV10", "relaxed_by": "our DFT code", "cell": {"a": 5.086, "b": 10.189, "c": 11.909}, "sites": [["Ge", "4c", 0.25, 0, 0.2344], ["Ge", "4d", 0.7054, 0.25, 0.25], ["As", "8e", 0.0785, 0.5855, 0.8689], ["Se", "8e", 0.0714, 0.6565, 0.3899]], "starting_structure": "a measured one from the Crystallography Open Database"}, "defect_in_r²SCAN+rVV10": {"supercell_vectors_Å": [[10.172, 0.0, 0.0], [0.0, 10.189, 0.0], [0.0, 0.0, 11.909]], "the_16_nearest_atoms_from_the_guest_by_charge_Å": {"+1, not settled": [["Se", -1.56, 1.84, 0.86], ["Se", 1.93, -1.52, 0.81], ["Se", -0.51, -1.56, -2.13], ["Se", 1.06, 1.78, -2.0], ["Ge", -2.39, 0.13, 2.33], ["Ge", 0.42, -2.44, 2.48], ["Ge", 0.26, 0.18, -3.57], ["Se", -3.22, -1.42, 0.75], ["Ge", 2.77, 0.17, 2.3], ["Ge", -0.01, 2.74, 2.5], ["As", -0.67, -0.74, 3.87], ["Se", 3.65, 1.72, 0.76], ["As", 1.07, 1.03, 3.89], ["As", -0.64, -4.09, 1.0], ["As", 1.09, 4.35, 1.03], ["Se", -3.93, 1.74, -1.85]], "-1, not settled": [["Se", -1.41, 1.86, 1.0], ["Se", -0.19, -1.48, -2.12], ["Se", 2.05, -1.37, 0.92], ["Se", 1.32, 1.8, -1.98], ["Se", -3.02, -1.27, 0.91], ["Ge", -2.23, 0.22, 2.6], ["Ge", 0.63, -2.39, 2.59], ["Ge", 0.49, 0.26, -3.59], ["Ge", 2.94, 0.31, 2.37], ["Ge", 0.15, 2.83, 2.57], ["As", -0.44, -0.71, 4.03], ["As", -0.39, -3.99, 1.02], ["Se", 3.67, 1.84, 0.75], ["As", 1.25, 1.14, 3.98], ["Se", -3.66, 1.72, -1.88], ["Ge", -2.16, -2.24, -3.49]]}}}, "notes": {"on all the methods": ["Charges from +3 to −3 were calculated, in a supercell of 48 atoms whose images lie 10.2 Å apart. There, at one mean-value k-point, away from Γ, VASP relaxed 44 defect structures with PBEsol, and then, with r²SCAN+rVV10, the best at each charge that the defect held. A relaxation stops, often at its first step in the second functional, once it is predicted to gain under 4 meV more in the first or 8 meV in the second (16 after its first step), and that gain is counted. One that runs out of steps may have up to 50 meV left. The size correction (after Kumagai and Oba) uses a static permittivity of 7.4 to 12.9 by axis.", "Only its likeliest places were calculated, so a lower one may have been missed.", "A guest that takes a host atom's site, and leaves that atom between the others, can count as this defect too, but the search often misses such forms. The values aren't compared with those of the two as separate defects, which may cost less.", "Only the nearest neighbours are listed, so longer bonds may be left out.", "Every value leaves out spin–orbit coupling, which in r²SCAN+rVV10 narrows the host's gap by 0.02 eV (1%).", "The host was relaxed with its symmetry kept. On a coarser k-mesh that both codes took, VASP's gap with the supercell's PAW files differs from our DFT code's in HSE06 by −0.019 eV (−0.8%), and in DD-RSH-CAM by −0.036 eV (−1.5%).", "DD-RSH-CAM's share of exact exchange comes from the electronic permittivity in r²SCAN, and wasn't made self-consistent. Fitted to the screening in the random-phase approximation on r²SCAN's bands, its inverse range is 1.19 Å⁻¹.", "The search can miss a lower structure. In the quickest 59 settled defects of a random sample, twelve further random starting structures at each charge that they held lowered the least energy at some Fermi level by over 0.1 eV in 8, in r²SCAN's first supercell, and by up to 1.3 eV (26% of that gap). This record's search had no such random structures.", "To scale any error here, 0.1 eV is 4.4% of this crystal's gap in HSE06. The tests and other runs of ours that the methods' notes cite mostly used earlier builds of the programs."], "on r²SCAN+rVV10": ["The band edges are HSE06's, by our DFT code, 2.3 eV apart, with the top placed by VASP. Aligned by the mean electrostatic potential, HSE06's valence-band top lies 0.23 eV below r²SCAN+rVV10's, and its conduction-band bottom 0.24 eV above r²SCAN+rVV10's, whose gap is 1.80 eV with the supercell's settings. Unless it is said below, a deep level stays put while those edges move, so its depth changes by that edge's shift.", "The defect's levels aren't settled, since at a charge of −3 a rearrangement reached the far half of the cell. Started from the same rearrangement, the perfect supercell gains nothing that matters in PBEsol, so the rearrangement is the defect's own, and reaches too far for this cell.", "The study goes on without counting those runs of the defect, so none of the numbers below is settled. As the Fermi level rises through the gap, the defect's charge goes from +1 to −1. (+1/−1) lies 1.83 eV above the valence-band top and 0.43 eV below the conduction-band bottom. It takes more than one electron at once, and there the charge 0 lies 0.31 eV higher. But the electron at 0 is taken to move with the conduction-band bottom, and those at −1 aren't, in much the same structure, so a negative U isn't shown. A missing state could only deepen the donor level.", "At a charge of +1, it has 4 Se at 2.56 to 2.88 Å. At a charge of −1, it has 4 Se at 2.54 to 2.98 Å.", "Formation energy, not settled: 0.49 eV with the Fermi level in mid-gap (−0.64 eV at the valence-band top and 0.76 eV at the conduction-band bottom), under the conditions of growth that favour the defect most, with a chemical potential, counted from the element at 0 K, of 0.00 eV for Ag, in equilibrium with elemental Ag. Where the energy is below zero, the defect would form until it had moved the Fermi level.", "At a charge of −1 the defect can capture a hole from the valence-band top, which frees 1.52 eV. Its luminescence isn't settled, since its levels aren't, so these numbers are only for information. The atoms then move, by 5.6 amu^½ Å in mass-weighted distance, and give 0.33 eV to phonons, so the emission peaks at 1.19 eV. Of that relaxation, 0.02 eV is the correction for the cell's size, mostly for the ions' polarisation beyond it. The motion and its forces are only those within the cell. By the forces that set off that motion, the phonons' mean energy is 15 meV, and so the Huang–Rhys factor is 22. That makes the band 0.16 eV wide at half its height in the cold, and 0.31 eV at 300 K. The two states' parabolas cross 1.1 eV up, which is the classical barrier to capture without light. Any error in HSE06's gap passes into these energies. This capture is at the level (0/−1), 1.52 eV above the valence-band top and 0.75 eV below the conduction-band bottom. That isn't among the levels above, since the state at a charge of 0 misses being stable by 0.31 eV where it comes nearest. In that state, with one unpaired electron and 59% of the atoms' spin on two Ge and four As, it has 4 Se at 2.54 to 2.97 Å.", "At a charge of −3 at least one starting structure didn't settle, or moved atoms too far out for this cell, and is left out. Where Ag has a partly filled d or f shell, its levels are less sure, since r²SCAN misplaces such a shell.", "These further numbers aren't settled. Another state at a charge of −3 isn't counted, since a rearrangement reached the far half of the cell. If it is counted, then by r²SCAN+rVV10's own states, at +3, +1, 0, −1, −2 and −3, (−1/−3) lies 0.17 eV below the conduction-band bottom.", "The chemical potentials rest on energies at 0 K in r²SCAN+rVV10, by our DFT code, of the elements, the host and any competing phases, each relaxed within its symmetry and searched for lower magnetic states in small cells. Those phases were picked from lists of known and predicted crystals by earlier calculations and learned potentials' estimates, so one may have been missed. Unmeasured cells that seem to be only the host with a little of the guest weren't counted."], "on HSE06": ["The defect's levels aren't settled, since at a charge of −3 a rearrangement reached the far half of the cell. Started from the same rearrangement, the perfect supercell gains nothing that matters in PBEsol, so the rearrangement is the defect's own, and reaches too far for this cell. The study goes on without counting those runs of the defect, so none of the numbers below is settled.", "Our DFT code then relaxed the perfect cell and six of the defect's structures in HSE06, on the same lattice but without dispersion forces. The perfect cell's atoms moved by up to 0.03 Å, which gained 0.04 eV, and the defect's structures were given the same moves beforehand. The valence-band top and the gap of 2.29 eV are HSE06's by our DFT code for the crystal's own cell, whose atoms were relaxed likewise, but on a k-mesh and with its symmetry kept. That widened the gap by 0.02 eV.", "At each structure's end our DFT code searched for a lower electronic state, with the net spin free. The atoms were held in that search, so it can miss a state that is lower only once they have moved. For the states that count it found none more than 0.03 eV lower.", "As the Fermi level rises through the gap, the defect's charge goes from +1 to −1, then −2. (+1/−1) lies 1.94 eV above the valence-band top and 0.35 eV below the conduction-band bottom. It takes more than one electron at once (negative U), and there the charge 0 lies 0.12 eV higher. (−1/−2) lies 2.29 eV above the valence-band top and 0.00 eV below the conduction-band bottom.", "Counting from the valence-band top, the study from r²SCAN+rVV10's energies, in HSE06's gap of 2.27 eV on r²SCAN's structure, has (+1/−1) at 1.83 eV.", "At a charge of +1, it has 4 Se at 2.55 to 2.88 Å. At a charge of −1, it has 4 Se at 2.55 to 3.00 Å. At a charge of −2, with one unpaired electron and 55% of the atoms' spin on four As and two Ge, it has 4 Se at 2.54 to 2.99 Å.", "The defect's own relaxation in HSE06 gained 0.01 eV at +1, 0.03 eV at 0, 0.04 eV at −1, 0.04 eV at −2 and 0.04 eV at −3.", "At a charge of −1 the defect can capture a hole from the valence-band top, which frees 1.81 eV. Its luminescence isn't settled, since its levels aren't, so these numbers are only for information. The atoms then move, by 5.7 amu^½ Å in mass-weighted distance, and give 0.35 eV to phonons, so the emission peaks at 1.46 eV. Of that relaxation, 0.02 eV is the correction for the cell's size, mostly for the ions' polarisation beyond it. The motion and its forces are only those within the cell. By the forces that set off that motion, the phonons' mean energy is 15 meV, and so the Huang–Rhys factor is 23. That makes the band 0.17 eV wide at half its height in the cold, and 0.32 eV at 300 K. The two states' parabolas cross 1.5 eV up, which is the classical barrier to capture without light. Any error in HSE06's gap passes into these energies. This capture is at the level (0/−1), 1.81 eV above the valence-band top and 0.48 eV below the conduction-band bottom. That isn't among the levels above, since the state at a charge of 0 misses being stable by 0.12 eV where it comes nearest. In that state, with one unpaired electron and 60% of the atoms' spin on four As, two Ge and one Se, it has 4 Se at 2.55 to 2.97 Å.", "At a charge of −3 at least one starting structure didn't settle, or moved atoms too far out for this cell, and is left out. Where Ag has a partly filled d or f shell, its levels are less sure, since its starting structures and spins come from semilocal functionals, and a hybrid too can misplace such a shell. That near the conduction-band bottom, and at so high a charge, (−1/−2) may not lie in the gap at all, given the error of the correction for the cell's size.", "These further numbers aren't settled. Another state at a charge of −3 isn't counted, since a rearrangement reached the far half of the cell before the hybrid's own relaxation. If it is counted, then by HSE06's own states, at +1, 0, −1, −2 and −3, (−1/−3) lies 0.09 eV below the conduction-band bottom."], "on DD-RSH-CAM": ["The defect's levels aren't settled, since at a charge of −3 a rearrangement reached the far half of the cell. Started from the same rearrangement, the perfect supercell gains nothing that matters in PBEsol, so the rearrangement is the defect's own, and reaches too far for this cell. The study goes on without counting those runs of the defect, so none of the numbers below is settled.", "Our DFT code then relaxed the perfect cell and six of the defect's structures in DD-RSH-CAM, on the same lattice but without dispersion forces. The perfect cell's atoms moved by up to 0.02 Å, which gained 0.03 eV, and the defect's structures were given the same moves beforehand. The valence-band top and the gap of 2.46 eV are DD-RSH-CAM's by our DFT code for the crystal's own cell, whose atoms were relaxed likewise, but on a k-mesh and with its symmetry kept. That widened the gap by 0.01 eV. DD-RSH-CAM's share of exact exchange falls from 100% at short range to 12% at long range, which is the inverse of the crystal's electronic permittivity, and is half way between at 0.4 Å.", "At each structure's end our DFT code searched for a lower electronic state, with the net spin free. The atoms were held in that search, so it can miss a state that is lower only once they have moved. For the states that count it found none more than 0.03 eV lower.", "As the Fermi level rises through the gap, the defect's charge goes from +1 to −1, then −2. (+1/−1) lies 2.02 eV above the valence-band top and 0.44 eV below the conduction-band bottom. It takes more than one electron at once (negative U), and there the charge 0 lies 0.11 eV higher. (−1/−2) lies 2.37 eV above the valence-band top and 0.09 eV below the conduction-band bottom.", "Counting from the valence-band top, the study from r²SCAN+rVV10's energies, in HSE06's gap of 2.3 eV, has (+1/−1) at 1.83 eV. That puts (+1/−1) 0.43 eV below HSE06's conduction-band bottom.", "At a charge of +1, it has 4 Se at 2.57 to 2.89 Å. At a charge of −1, it has 4 Se at 2.57 to 3.00 Å. At a charge of −2, with one unpaired electron and 55% of the atoms' spin on four As and two Ge, it has 4 Se at 2.56 to 2.99 Å.", "The defect's own relaxation in DD-RSH-CAM gained 0.01 eV at +1, 0.03 eV at 0, 0.04 eV at −1, 0.04 eV at −2 and 0.05 eV at −3.", "At a charge of −1 the defect can capture a hole from the valence-band top, which frees 1.91 eV. Its luminescence isn't settled, since its levels aren't, so these numbers are only for information. The atoms then move, by 5.7 amu^½ Å in mass-weighted distance, and give 0.35 eV to phonons, so the emission peaks at 1.56 eV. Of that relaxation, 0.02 eV is the correction for the cell's size, mostly for the ions' polarisation beyond it. The motion and its forces are only those within the cell. By the forces that set off that motion, the phonons' mean energy is 15 meV, and so the Huang–Rhys factor is 23. That makes the band 0.17 eV wide at half its height in the cold, and 0.32 eV at 300 K. The two states' parabolas cross 1.8 eV up, which is the classical barrier to capture without light. Any error in DD-RSH-CAM's gap passes into these energies. This capture is at the level (0/−1), 1.91 eV above the valence-band top and 0.55 eV below the conduction-band bottom. That isn't among the levels above, since the state at a charge of 0 misses being stable by 0.11 eV where it comes nearest. In that state, with one unpaired electron and 59% of the atoms' spin on two Ge, four As and one Se, it has 4 Se at 2.57 to 2.97 Å.", "At a charge of −3 at least one starting structure didn't settle, or moved atoms too far out for this cell, and is left out. Where Ag has a partly filled d or f shell, its levels are less sure, since its starting structures and spins come from semilocal functionals, and a hybrid too can misplace such a shell. That near the conduction-band bottom, and at so high a charge, (−1/−2) may not lie in the gap at all, given the error of the correction for the cell's size.", "These further numbers aren't settled. Another state at a charge of −3 isn't counted, since a rearrangement reached the far half of the cell before the hybrid's own relaxation. If it is counted, then by DD-RSH-CAM's own states, at +1, 0, −1, −2 and −3, (−1/−3) lies 0.17 eV below the conduction-band bottom."]}, "run_times": ["HSE06 single point, with a search for lower states, in our DFT code, 2 runs (48 to 49 atoms): 196 to 283 s each on 8 vCPUs (AMD EPYC, Intel Xeon).", "HSE06 relaxation, with a search for lower states, in our DFT code, 7 runs (48 to 49 atoms): 197 to 2,310 s each on 8 vCPUs (AMD EPYC, Intel Xeon).", "HSE06 band edges of the host in our DFT code, 2 runs (24 atoms): 40 to 102 s each on 16 vCPUs (AMD EPYC, Intel Xeon).", "HSE06 relaxation of the host's own cell in our DFT code (24 atoms): 262 s on 8 vCPUs (Intel Xeon).", "DD-RSH-CAM single point, with a search for lower states, in our DFT code, 2 runs (48 to 49 atoms): 377 to 390 s each on 8 vCPUs (Intel Xeon).", "DD-RSH-CAM relaxation, with a search for lower states, in our DFT code, 7 runs (48 to 49 atoms): 309 to 2,829 s each on 8 vCPUs (AMD EPYC, Intel Xeon).", "DD-RSH-CAM band edges of the host in our DFT code, 2 runs (24 atoms): 138 to 154 s each on 16 vCPUs (Intel Xeon).", "DD-RSH-CAM relaxation of the host's own cell in our DFT code (24 atoms): 362 s on 8 vCPUs (Intel Xeon)."]}